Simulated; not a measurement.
{"formula": "Rb3CeEr2S6", "space_group": "C2/m", "property": "refractive index and optical absorption", "method": {"name": "r²SCAN+rVV10 by independent particles, moved to HSE06's gap, without excitons, local fields, phonons or spin–orbit coupling", "program": "our DFT code", "known_error": "We have no test on magnets or with 4f electrons held in the core, and in our tests on 54 other crystals with direct gaps over 1.2 eV, it missed the refractive index measured below the gap by 3% on average."}, "notes": ["Spin–orbit coupling, which is left out, splits a partly filled f shell, and may change the gap and this spectrum markedly.", "The onsets share the error of HSE06's gap. We have no test on such magnets, and in our tests on 44 magnetic insulators of 3d metals HSE06 missed the measured gap by 0.7 eV on average.", "The remaining notes are on the crystal's structure and ground state.", "Er is calculated as trivalent, with its 4f electrons held in the core, so their moment and levels are left out. Its PAW file is pslibrary's, regenerated with an added f projector that was set by agreement with VASP.", "r²SCAN leaves the 4f electron of trivalent Ce at the Fermi level, which can make an insulator a metal. A partly filled 4f shell has several states in r²SCAN, and a calculation can end in one that is up to 0.1 eV per atom above the lowest.", "Beside the open 4f shell of trivalent Ce, Eu or Yb, the gap in r²SCAN+rVV10 usually opens at the 4f levels, and was 4 to 8 times too narrow in our tests on five oxides.", "r²SCAN+rVV10 can choose the wrong magnetic order, or give one to a crystal that really has none."], "caution": "Some of these results are doubtful; see the notes after them.", "structure": {"cell": {"a": 7.068, "b": 12.241, "c": 7.96, "beta": 107.23}, "sites": [["Rb", "2a", 0, 0, 0], ["Rb", "4g", 0, 0.3356, 0], ["Ce", "2d", 0, 0.5, 0.5], ["Er", "4h", 0, 0.1669, 0.5], ["S", "4i", 0.2188, 0, 0.6936], ["S", "8j", 0.2378, 0.3271, 0.6944]], "relaxed_in": "r²SCAN+rVV10", "starting_structure": "a calculated one from the Alexandria database"}, "values": {"refractive_index_at_long_wavelengths": 2.0, "electronic_permittivity": 3.99, "refractive_index_at_589_nm": 2.05, "refractive_index_at_589_nm_by_polarisation": {"perpendicular to the ab plane": 1.99, "at 34° from a": 2.07, "at 34° from b": 2.07}, "birefringence_at_long_wavelengths": 0.073, "birefringence_at_589_nm": 0.084, "abbe_number": 27, "onset_of_direct_absorption_at_1_per_μm_eV": 3.22, "onset_above_band_gap_eV": 0.24, "onset_of_direct_absorption_at_10_per_μm_eV": 5.48, "direct_absorption_at_589_nm_per_μm": 0, "efficiency_of_an_ideal_solar_cell_0.5_μm_thick_by_direct_absorption_percent": 2.2}, "ground_state": {"method": "r²SCAN+rVV10", "program": "our DFT code", "energy_above_hull_meV_per_atom": 7, "magnetic_order_without_the_4f_moments_of_Er": "antiferromagnetic"}, "notes_on_the_results": {"notes": ["Every transition is moved up by 2.18 eV, which makes the least direct gap 2.97 eV, as in HSE06. That is also its band gap.", "The transition across r²SCAN+rVV10's least direct gap is weak: its Kane energy 2|p|²/m is 0.02 eV, as a mean over polarisations. That is summed over the 2 transitions within about 0.03 eV of the lowest. The first transition at that point whose mean Kane energy is 1 eV or more lies 2.45 eV higher.", "Some polarisation reaches 1 per μm at 3.16 eV, and each has done so by 4.27 eV. But they don't all reach it at once until 5.38 eV.", "Up to 10 eV, the mean ε₂, smoothed by 0.1 eV, has peaks of 5.7 at 6.4 eV, 7.1 at 8.8 eV and 7.0 at 9.7 eV.", "Sunlight (AM1.5G) offers 2.0 mA/cm² above the band gap of 2.97 eV, of which a film 500 nm thick on a mirror, with no reflection at its front, absorbs 0.9. With only the radiative loss of a perfect absorber with that gap, a film's efficiency would be 2.2%. That is as uncertain as the absorption near the edge.", "The shift exceeds the gap that it corrects, so the strength of the absorption near the edge is uncertain. Where that absorption is strong, the index is uncertain too, even at long wavelengths. In a magnet one shift for all transitions is crude, and those within an ion's own shell, which colour many such crystals, are missing. The 4f electrons of Er are held in the core, so every transition from or to them is missing, and the real crystal can absorb light below these onsets. r²SCAN+rVV10 misplaces the f levels of Ce, so the transitions from or to them are unreliable."]}, "run_times": {"this_property": ["Our DFT code, HSE06 single point with band energies (24 atoms, 12 k-points, bands at 6 k-points, spin-polarised): 5.6 min on 32 vCPUs (AMD EPYC).", "Our DFT code, r²SCAN+rVV10 single point with independent-particle optics, 2 runs (24 atoms, 72 k-points, spin-polarised): 3.0 min (1 k-point for the optics, 81 empty bands) and 49 min (161 empty bands, k·p interpolation between the k-points) on 16 vCPUs.", "Together these used 17 vCPU-hours."]}}